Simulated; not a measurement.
{"formula": "HfVTe4", "space_group": "P2/m", "property": "relaxed structure and formation energy", "method": {"name": "r²SCAN+rVV10", "program": "dft", "known_error": "On layered crystals in our tests, it missed measured formation enthalpies by 0.08 eV per atom and volumes by 1.9% on average. Its competing phases and elements may have used any of our builds. Put on one zero, their energies agreed within 0.13 meV per atom in nine of ten, but about one magnetic run in fifty ended in another state."}, "notes": ["A learned potential took the relaxation's first steps, and DFT finished it. No distortion of lower symmetry was looked for, except any that an order of spins or orbitals brings, so the crystal may be unstable against one.", "The values with spin–orbit coupling rest on a further run, with no atom moved and the spins started along c. All the others leave it out.", "The hull is built from a list of measured and predicted phases of these elements, in the same method. Most of those were relaxed by a learned potential and then loosely by DFT, which in a few left the potential's cell as it was.", "In our tests the cohesive energies of 22 transition metals missed by 0.4 eV per atom on average, and a compound carries its elements' errors in proportion.", "The states at the Fermi level are averaged over about 0.1 eV.", "A label such as Te1 counts that element's sites, in the structure's order.", "The formation energy is relative to hcp Hf, bcc V and trigonal Te.", "Our list of phases has no other structure of this formula, so none was compared.", "r²SCAN+rVV10 can give a metal moments that are too large, or that the real one lacks, and can choose the wrong order."], "caution": "Some of these results are doubtful; see the notes after them.", "values": {"formation_energy_eV_per_atom": -0.685, "energy_above_hull_meV_per_atom": 79, "cohesive_energy_eV_per_atom": 4.29, "band_gap_eV": 0.0, "states_at_fermi_level_per_eV_per_atom": 0.35, "unenhanced_sommerfeld_coefficient_mJ_per_K2_per_mol_of_atoms": 0.81, "density_g_per_cm3": 7.04, "volume_Å3_per_atom": 29.1, "magnetic_order": "ferromagnetic", "kind_of_order_is_decided_in_this_method": false, "net_moment_μB_per_formula_unit": 1.5, "formation_energy_with_spin_orbit_eV_per_atom": -0.688, "band_gap_with_spin_orbit_eV": 0.0, "states_at_fermi_level_with_spin_orbit_per_eV_per_atom": 0.36, "dimensions_of_bonding": 2, "is_polar": false, "nearest_neighbours_Å": {"V–Te": 2.75, "Hf–Te": 2.85}, "neighbours": {"Hf": "6 Te at 2.85 Å, 2 Hf at 3.80 Å and 4 V at 3.81 Å [HfTe₆ octahedron, angles 84 to 96°]", "V": "6 Te (4 at 2.75 and 2 at 2.79 Å) [VTe₆ octahedron, angles 84 to 96°]", "Te1": "2 V at 2.75 Å and 1 Hf at 2.85 Å", "Te2": "1 V at 2.79 Å and 2 Hf at 2.85 Å"}, "shortest_distances_of_other_pairs_Å": {"V–V": 3.8}, "lowest_mixture_of_other_formulas": [{"formula": "HfTe2", "space_group": "P-3m1", "share_of_atoms": 0.5, "formation_energy_eV_per_atom": -0.981, "structure_is_from": "the Materials Project"}, {"formula": "VTe2", "space_group": "Pa-3", "share_of_atoms": 0.5, "formation_energy_eV_per_atom": -0.547, "structure_is_by_analogy": true}], "energy_above_that_mixture_meV_per_atom": 79}, "structure": {"cell": {"a": 6.611, "b": 3.795, "c": 7.282, "beta": 107.13}, "sites": [["Hf", "1a", 0, 0, 0], ["V", "1e", 0.5, 0.5, 0], ["Te", "2m", 0.2649, 0, 0.7538], ["Te", "2n", 0.2574, 0.5, 0.2559]], "relaxed_in": "r²SCAN+rVV10", "before_relaxation": {"source": "a calculated one from the Alexandria database", "space_group": "P2/m", "cell": {"a": 6.579, "b": 3.812, "c": 7.738, "beta": 105.89}, "sites": [["Hf", "1a", 0, 0, 0], ["V", "1e", 0.5, 0.5, 0], ["Te", "2m", 0.2724, 0, 0.7682], ["Te", "2n", 0.2537, 0.5, 0.2422]]}}, "notes_on_the_results": {"notes": ["Through its 6 Te, Hf shares edges with 2 Hf and 4 V. Through its 6 Te, V shares edges with 4 Hf and 2 V.", "The strongest bonds, judged by their lengths, form layers, and the shortest contact between those is Te–Te at 4.03 Å.", "The magnetic order is undecided, since the lowest states are too close to rank with confidence."]}, "run_times": {"relaxation_and_ground_state": ["The learned potential PET-OMat, first guess at the structure, which DFT may not use (6 atoms): 9 s on 4 vCPUs (Intel Xeon).", "r²SCAN+rVV10 single point, 2 runs (6 atoms): 14 s (48 k-points, spin-polarised) and 21 s (270 k-points, light settings) on 4 vCPUs (Intel Xeon).", "r²SCAN+rVV10 single point, 15 runs (spin-polarised, light settings): from 7 s (6 atoms, 270 k-points) to 53 s (24 atoms, 70 k-points) on 16 vCPUs, summing to 4.2 min.", "r²SCAN+rVV10 relaxation, 5 runs (spin-polarised): from 26 s (6 atoms, 560 k-points, 5 steps) to 2.8 min (24 atoms, 140 k-points, 4 steps) on 16 vCPUs, summing to 5.7 min.", "r²SCAN+rVV10 single point with band energies (6 atoms, 560 k-points, bands at 358 k-points, spin-polarised): 21 s on 16 vCPUs (AMD EPYC).", "r²SCAN+rVV10 single point with density of states (6 atoms, 120 k-points, 960-point k-mesh for the density of states, spin-polarised): 11 s on 16 vCPUs (AMD EPYC).", "r²SCAN+rVV10+SOC single point with density of states (6 atoms, 120 k-points, 960-point k-mesh for the density of states): 44 s on 16 vCPUs (Intel Xeon).", "Together these used 3.0 vCPU-hours."]}}